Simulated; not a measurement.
{"material": "amorphous Al₁O₁.₂₉N₀.₁₄ on Si", "family": "amorphous insulators on silicon, germanium and other cubic channels", "design": {"channel": "Si", "host": "Al", "guest": null, "share": 0.2, "nitrogen": 0.1}, "what": "one periodic stack of amorphous Al₁O₁.₂₉N₀.₁₄ and Si(001), with two interfaces", "formula": "Al58N10O88Si88", "method": "A stack is periodic, with two abrupt interfaces on Si(001), and has no native oxide, interlayer, hydrogen or fixed charge. The insulator has just enough extra anions to take the electrons of the faces' cut bonds. The insulator was melted and quenched between the faces by the learned potential PET-MAD, with every mass set to 25 u, under restraints that keep the channel whole, its back bonds free of anions, the anions apart and the film unpolarised. Then r²SCAN relaxed it for up to about eight steps at one k-point, with the channel's inner planes held, and lined up the two sides by the potentials at their atoms. The insulator's edges are medians over 6 cells of the glass alone, which PET-MAD quenched and r²SCAN relaxed. They are from PBE0 with 1/ε∞ of exact exchange, in one snapshot of PET-MAD's zero-point and 300 K vibrations. The channel's edges are HSE06's at r²SCAN's lattice, with the valence edge raised as spin–orbit coupling raises r²SCAN's. The code is our DFT code, but for the channel's lattice and spin–orbit shift and the glass's ε∞, which are VASP's.", "check_against_measurements": {"summary": "This method failed its check, against internal photoemission from one group on 12 channels and photoemission from seven groups on silicon. Between channels, a change in the insulator's conduction edge over the channel's valence edge was 0.68 eV off (root mean square), where 0.5 was allowed and predicting no change gives 0.70. A change of insulator was 0.69 eV off for electrons, against 0.64, and 0.87 for holes, against 0.92. Without silica, both were about twice as far off as predicting no change. Against internal photoemission, the conduction edges of insulators other than silica lay 0.5 eV too low on silicon, on average, and 0.5 eV too high on germanium. Barriers for holes were 0.7 eV too high on average, and Al₂O₃'s and HfO₂'s on silicon 0.9 to 2.3 eV too high. Nine of the alloy channels weren't compared, SiGe among them. The channel's gap, which the barrier for electrons subtracts, is unchecked, as are the density, the permittivity and the bonds.", "properties": {}}, "caveats": ["The potential feels no long-range field, and it sets where the ions near the interface end up, and so the interface's dipole. Melting eight pairs again in r²SCAN moved their mean barriers by up to 0.7 eV, and the standard errors leave that out.", "A stack has a gap if r²SCAN gives it over 0.3 eV at its one k-point. The others are averaged in, and the mean is unsound if they are the majority.", "By our own rule, a cell is partly crystallised if its cations' strongest Bragg peak is over half a perfect crystal's. Glassy ones have 0.15 to 0.4 of it, and some lie between.", "The hybrid's gaps of these glasses can miss those of real films by about 2 eV either way. Silica's is 9.9 eV against a measured 8.9 (Afanas'ev and Stesmans, 2000)."], "why_null": "On silicon, melts by this potential put the conduction edges of Al₂O₃, AlN and ZrO₂ 0.9 to 1.7 eV below those from internal photoemission, so such melts' barriers are left null where the cations are mostly Al or mostly Zr.", "against_photoemission": "This very pair wasn't compared. In the check's Al₂O₃ on Si, the insulator's conduction edge over the channel's valence edge is 1.37 eV below the median of 4 series of measurements (whose values span 0.6 eV), and the barrier for holes is 1.87 eV above the median of 6 series of measurements (whose values span 1.0 eV). Nitrogen moves the valence edge, and this design may miss by another amount.", "this_stack": {"electron_barrier_ev": null, "hole_barrier_ev": null, "r2scan_gap_at_one_k_point_ev": 0.957}, "mean_of_all_stacks": {"electron_barrier_ev": null, "hole_barrier_ev": null, "percent_with_a_gap": 60.0}, "partly_crystallised": false, "strongest_bragg_peak_of_the_cations": 0.211, "mean_atom_of_the_channel_faces": {"bonds_to_insulator_anions": 2.0, "bonds_to_insulator_cations": 0.125, "bonds_along_the_face": 0.0, "share_with_under_four_bonds": 0.0}, "largest_force_left_ev_angstrom": 0.059, "quench_ps": 13.8, "structure_from_learned_potential": {"lattice_angstrom": [[10.88, 0.0, 0.0], [0.0, 10.88, 0.0], [0.0, 0.0, 30.996]], "sites_fractional": [["Si", 0.9785, 0.9765, 0.4433], ["Si", 0.2746, 0.2775, 0.4395], ["Si", 0.9728, 0.48, 0.4403], ["Si", 0.2772, 0.7717, 0.4407], ["Si", 0.4936, 0.9714, 0.4409], ["Si", 0.7729, 0.2631, 0.4389], ["Si", 0.4906, 0.4725, 0.4386], ["Si", 0.7674, 0.7674, 0.4416], ["Si", 0.1237, 0.3765, 0.3974], ["Si", 0.3806, 0.1225, 0.3995], ["Si", 0.1234, 0.8707, 0.3982], ["Si", 0.3829, 0.625, 0.3977], ["Si", 0.6275, 0.3657, 0.3943], ["Si", 0.878, 0.1184, 0.3965], ["Si", 0.6291, 0.8707, 0.3945], ["Si", 0.875, 0.6266, 0.3961], ["Si", 0.0017, 0.248, 0.3524], ["Si", 0.2484, 0.0018, 0.3539], ["Si", 0.0016, 0.7488, 0.3519], ["Si", 0.2505, 0.5029, 0.3531], ["Si", 0.4987, 0.245, 0.3514], ["Si", 0.7501, 0.0006, 0.3514], ["Si", 0.5018, 0.7478, 0.3512], ["Si", 0.748, 0.5011, 0.3519], ["Si", 0.125, 0.125, 0.3071], ["Si", 0.375, 0.375, 0.3071], ["Si", 0.125, 0.625, 0.3071], ["Si", 0.375, 0.875, 0.3071], ["Si", 0.625, 0.125, 0.3071], ["Si", 0.875, 0.375, 0.3071], ["Si", 0.625, 0.625, 0.3071], ["Si", 0.875, 0.875, 0.3071], ["Si", 0.0, 0.0, 0.2632], ["Si", 0.25, 0.25, 0.2632], ["Si", 0.0, 0.5, 0.2632], ["Si", 0.25, 0.75, 0.2632], ["Si", 0.5, 0.0, 0.2632], ["Si", 0.75, 0.25, 0.2632], ["Si", 0.5, 0.5, 0.2632], ["Si", 0.75, 0.75, 0.2632], ["Si", 0.125, 0.375, 0.2194], ["Si", 0.375, 0.125, 0.2194], ["Si", 0.125, 0.875, 0.2194], ["Si", 0.375, 0.625, 0.2194], ["Si", 0.625, 0.375, 0.2194], ["Si", 0.875, 0.125, 0.2194], ["Si", 0.625, 0.875, 0.2194], ["Si", 0.875, 0.625, 0.2194], ["Si", 0.0, 0.25, 0.1755], ["Si", 0.25, 0.0, 0.1755], ["Si", 0.0, 0.75, 0.1755], ["Si", 0.25, 0.5, 0.1755], ["Si", 0.5, 0.25, 0.1755], ["Si", 0.75, 0.0, 0.1755], ["Si", 0.5, 0.75, 0.1755], ["Si", 0.75, 0.5, 0.1755], ["Si", 0.125, 0.125, 0.1316], ["Si", 0.375, 0.375, 0.1316], ["Si", 0.125, 0.625, 0.1316], ["Si", 0.375, 0.875, 0.1316], ["Si", 0.625, 0.125, 0.1316], ["Si", 0.875, 0.375, 0.1316], ["Si", 0.625, 0.625, 0.1316], ["Si", 0.875, 0.875, 0.1316], ["Si", 0.9992, 0.0017, 0.0877], ["Si", 0.2484, 0.2553, 0.0841], ["Si", 0.0023, 0.5009, 0.0858], ["Si", 0.2497, 0.7511, 0.0872], ["Si", 0.4987, 0.0019, 0.0855], ["Si", 0.7494, 0.2522, 0.0921], ["Si", 0.4971, 0.5025, 0.086], ["Si", 0.7493, 0.752, 0.0859], ["Si", 0.1295, 0.3859, 0.037], ["Si", 0.3725, 0.1284, 0.0396], ["Si", 0.1207, 0.8753, 0.0437], ["Si", 0.3761, 0.6325, 0.0404], ["Si", 0.6305, 0.3713, 0.0476], ["Si", 0.8776, 0.1408, 0.0482], ["Si", 0.6275, 0.8777, 0.04], ["Si", 0.8772, 0.6288, 0.0421], ["Si", 0.9779, 0.2737, 0.9981], ["Si", 0.264, 0.9753, 0.9992], ["Si", 0.0083, 0.745, 0.9961], ["Si", 0.2286, 0.5469, 0.992], ["Si", 0.5231, 0.2401, 0.9999], ["Si", 0.7348, 0.0404, 0.0059], ["Si", 0.4824, 0.7743, 0.9941], ["Si", 0.7695, 0.4787, 0.0034], ["O", 0.8767, 0.3817, 0.9863], ["Al", 0.4855, 0.4746, 0.5845], ["O", 0.6139, 0.3873, 0.6017], ["O", 0.9096, 0.9757, 0.7009], ["Al", 0.1468, 0.6467, 0.7122], ["Al", 0.8446, 0.9032, 0.9227], ["O", 0.7313, 0.2081, 0.4846], ["O", 0.4463, 0.2483, 0.8373], ["O", 0.1185, 0.6481, 0.9818], ["Al", 0.7519, 0.9909, 0.6843], ["O", 0.8498, 0.5127, 0.6488], ["Al", 0.8085, 0.6707, 0.8526], ["O", 0.8689, 0.3136, 0.6005], ["O", 0.0537, 0.4297, 0.8096], ["O", 0.0125, 0.5153, 0.579], ["Al", 0.7962, 0.8331, 0.5245], ["N", 0.7088, 0.2937, 0.9137], ["Al", 0.5484, 0.5902, 0.8395], ["Al", 0.9896, 0.8572, 0.5775], ["Al", 0.8313, 0.6747, 0.6505], ["O", 0.4251, 0.049, 0.6108], ["Al", 0.7657, 0.4421, 0.6012], ["N", 0.6008, 0.275, 0.7604], ["O", 0.3763, 0.8799, 0.9894], ["Al", 0.5272, 0.7739, 0.5791], ["O", 0.3668, 0.4264, 0.7795], ["Al", 0.8764, 0.9538, 0.8362], ["N", 0.1225, 0.8224, 0.7178], ["O", 0.6033, 0.1215, 0.8751], ["O", 0.4745, 0.8852, 0.8636], ["Al", 0.9947, 0.1552, 0.9027], ["Al", 0.6592, 0.1031, 0.778], ["Al", 0.5894, 0.7489, 0.6704], ["O", 0.5623, 0.4992, 0.4832], ["O", 0.0266, 0.146, 0.7717], ["O", 0.0492, 0.0382, 0.4834], ["Al", 0.7047, 0.1121, 0.9211], ["Al", 0.4798, 0.0195, 0.663], ["N", 0.9705, 0.7665, 0.6307], ["O", 0.7688, 0.0198, 0.8037], ["O", 0.8741, 0.0507, 0.8866], ["O", 0.0184, 0.5565, 0.7276], ["O", 0.872, 0.3718, 0.4493], ["O", 0.5173, 0.7397, 0.9448], ["Al", 0.628, 0.2361, 0.7036], ["Al", 0.819, 0.3698, 0.8774], ["O", 0.1961, 0.2095, 0.8171], ["O", 0.1519, 0.3402, 0.7333], ["O", 0.7426, 0.3142, 0.6761], ["Al", 0.2964, 0.2236, 0.8604], ["O", 0.1386, 0.3427, 0.6266], ["Al", 0.2929, 0.4184, 0.7279], ["O", 0.487, 0.3271, 0.9594], ["O", 0.6885, 0.6986, 0.6297], ["O", 0.6358, 0.5484, 0.7936], ["O", 0.2521, 0.8783, 0.6354], ["O", 0.5386, 0.1766, 0.6611], ["N", 0.1418, 0.6786, 0.801], ["Al", 0.9971, 0.1097, 0.717], ["Al", 0.0978, 0.2919, 0.7827], ["O", 0.1393, 0.8964, 0.5601], ["Al", 0.2364, 0.7766, 0.5384], ["O", 0.4609, 0.7548, 0.6341], ["Al", 0.4848, 0.0438, 0.8513], ["Al", 0.7295, 0.0098, 0.5835], ["O", 0.2598, 0.0954, 0.5504], ["Al", 0.9713, 0.8255, 0.6903], ["O", 0.6817, 0.9242, 0.9156], ["O", 0.3814, 0.876, 0.4532], ["O", 0.0637, 0.5711, 0.8872], ["O", 0.8596, 0.6589, 0.7951], ["Al", 0.3078, 0.6937, 0.6272], ["O", 0.3719, 0.5343, 0.6206], ["O", 0.3794, 0.8378, 0.559], ["Al", 0.4433, 0.2833, 0.7815], ["O", 0.3679, 0.3913, 0.4494], ["O", 0.311, 0.3411, 0.6786], ["Al", 0.1245, 0.0574, 0.8133], ["Al", 0.1444, 0.2663, 0.6802], ["Al", 0.0762, 0.6353, 0.6124], ["O", 0.8262, 0.5249, 0.8714], ["Al", 0.224, 0.9727, 0.8987], ["O", 0.2065, 0.6719, 0.5803], ["O", 0.8448, 0.73, 0.705], ["O", 0.5734, 0.0024, 0.4837], ["O", 0.6123, 0.9172, 0.6702], ["Al", 0.5186, 0.211, 0.6026], ["O", 0.9724, 0.3032, 0.8777], ["O", 0.8165, 0.035, 0.9612], ["O", 0.2042, 0.9982, 0.9522], ["O", 0.9281, 0.7395, 0.5432], ["O", 0.6826, 0.5258, 0.9645], ["O", 0.6462, 0.7024, 0.8633], ["O", 0.2327, 0.3497, 0.8865], ["Al", 0.0243, 0.3484, 0.5849], ["Al", 0.8468, 0.2207, 0.6457], ["N", 0.2632, 0.943, 0.7946], ["O", 0.0473, 0.2415, 0.5472], ["N", 0.5157, 0.4594, 0.881], ["O", 0.8658, 0.8807, 0.4646], ["Al", 0.6501, 0.5875, 0.5167], ["O", 0.1776, 0.6236, 0.6572], ["O", 0.6575, 0.8694, 0.5656], ["O", 0.1458, 0.0909, 0.69], ["Al", 0.2969, 0.3888, 0.625], ["O", 0.9397, 0.8135, 0.9563], ["Al", 0.0052, 0.5776, 0.7848], ["O", 0.7843, 0.071, 0.6348], ["Al", 0.1622, 0.6703, 0.8626], ["O", 0.8678, 0.9577, 0.5587], ["Al", 0.3722, 0.0334, 0.7601], ["O", 0.2289, 0.2391, 0.4891], ["O", 0.6149, 0.6851, 0.72], ["O", 0.5382, 0.6164, 0.5591], ["O", 0.2992, 0.5211, 0.9474], ["O", 0.7771, 0.524, 0.5502], ["O", 0.224, 0.7259, 0.4868], ["N", 0.3915, 0.3195, 0.5822], ["O", 0.424, 0.6886, 0.812], ["O", 0.3413, 0.076, 0.8786], ["O", 0.633, 0.1325, 0.5674], ["O", 0.0197, 0.2001, 0.9553], ["Al", 0.3028, 0.5835, 0.7948], ["Al", 0.1245, 0.1349, 0.5181], ["Al", 0.3428, 0.2309, 0.5332], ["Al", 0.5808, 0.8106, 0.8999], ["O", 0.2842, 0.5602, 0.8542], ["O", 0.4745, 0.2262, 0.5054], ["Al", 0.9269, 0.5794, 0.5337], ["O", 0.7267, 0.3235, 0.8302], ["O", 0.6961, 0.0933, 0.7219], ["O", 0.7947, 0.4691, 0.7424], ["Al", 0.6947, 0.4016, 0.782], ["Al", 0.7405, 0.6339, 0.7509], ["Al", 0.873, 0.4143, 0.6963], ["Al", 0.5946, 0.2895, 0.866], ["Al", 0.2966, 0.9675, 0.5857], ["O", 0.2333, 0.8186, 0.8748], ["O", 0.2795, 0.5808, 0.7343], ["Al", 0.6033, 0.4195, 0.9336], ["O", 1.0, 0.5371, 0.4874], ["O", 0.0177, 0.9292, 0.8066], ["O", 0.3761, 0.9742, 0.7053], ["Al", 0.3525, 0.8269, 0.8319], ["N", 0.7187, 0.7183, 0.4908], ["O", 0.5113, 0.0357, 0.7928], ["O", 0.6227, 0.1287, 0.9807], ["Al", 0.6042, 0.1436, 0.5084], ["Al", 0.221, 0.94, 0.6863], ["O", 0.1067, 0.0638, 0.8735], ["Al", 0.3479, 0.4714, 0.8973], ["O", 0.3553, 0.1879, 0.7502], ["Al", 0.0849, 0.4229, 0.8692], ["Al", 0.1297, 0.836, 0.779], ["N", 0.9658, 0.2561, 0.6868], ["O", 0.8662, 0.8187, 0.8696]]}, "structure_after_r2scan": {"lattice_angstrom": [[10.88, 0.0, 0.0], [0.0, 10.88, 0.0], [0.0, 0.0, 30.996]], "sites_fractional": [["Si", 0.9758, 0.974, 0.4419], ["Si", 0.2725, 0.2761, 0.4384], ["Si", 0.9711, 0.4773, 0.4395], ["Si", 0.2756, 0.7711, 0.4395], ["Si", 0.4911, 0.9698, 0.44], ["Si", 0.7706, 0.2616, 0.4386], ["Si", 0.4878, 0.47, 0.4378], ["Si", 0.7645, 0.7638, 0.4401], ["Si", 0.1217, 0.3753, 0.397], ["Si", 0.3791, 0.1218, 0.3993], ["Si", 0.1219, 0.8695, 0.3977], ["Si", 0.3817, 0.6241, 0.3976], ["Si", 0.6257, 0.3643, 0.3942], ["Si", 0.8758, 0.1178, 0.3964], ["Si", 0.627, 0.8696, 0.3941], ["Si", 0.8745, 0.6248, 0.3958], ["Si", 0.0002, 0.2469, 0.352], ["Si", 0.2476, 0.001, 0.3534], ["Si", 0.0004, 0.7479, 0.3513], ["Si", 0.25, 0.5018, 0.3527], ["Si", 0.4977, 0.2442, 0.351], ["Si", 0.7493, 0.9995, 0.351], ["Si", 0.5003, 0.7467, 0.3507], ["Si", 0.7468, 0.4994, 0.3516], ["Si", 0.125, 0.125, 0.3071], ["Si", 0.375, 0.375, 0.3071], ["Si", 0.125, 0.625, 0.3071], ["Si", 0.375, 0.875, 0.3071], ["Si", 0.625, 0.125, 0.3071], ["Si", 0.875, 0.375, 0.3071], ["Si", 0.625, 0.625, 0.3071], ["Si", 0.875, 0.875, 0.3071], ["Si", 0.0, 0.0, 0.2632], ["Si", 0.25, 0.25, 0.2632], ["Si", 0.0, 0.5, 0.2632], ["Si", 0.25, 0.75, 0.2632], ["Si", 0.5, 0.0, 0.2632], ["Si", 0.75, 0.25, 0.2632], ["Si", 0.5, 0.5, 0.2632], ["Si", 0.75, 0.75, 0.2632], ["Si", 0.125, 0.375, 0.2194], ["Si", 0.375, 0.125, 0.2194], ["Si", 0.125, 0.875, 0.2194], ["Si", 0.375, 0.625, 0.2194], ["Si", 0.625, 0.375, 0.2194], ["Si", 0.875, 0.125, 0.2194], ["Si", 0.625, 0.875, 0.2194], ["Si", 0.875, 0.625, 0.2194], ["Si", 0.0, 0.25, 0.1755], ["Si", 0.25, 0.0, 0.1755], ["Si", 0.0, 0.75, 0.1755], ["Si", 0.25, 0.5, 0.1755], ["Si", 0.5, 0.25, 0.1755], ["Si", 0.75, 0.0, 0.1755], ["Si", 0.5, 0.75, 0.1755], ["Si", 0.75, 0.5, 0.1755], ["Si", 0.125, 0.125, 0.1316], ["Si", 0.375, 0.375, 0.1316], ["Si", 0.125, 0.625, 0.1316], ["Si", 0.375, 0.875, 0.1316], ["Si", 0.625, 0.125, 0.1316], ["Si", 0.875, 0.375, 0.1316], ["Si", 0.625, 0.625, 0.1316], ["Si", 0.875, 0.875, 0.1316], ["Si", 0.9995, 0.0011, 0.0878], ["Si", 0.2475, 0.2552, 0.0846], ["Si", 0.0015, 0.5005, 0.0857], ["Si", 0.2494, 0.7506, 0.0872], ["Si", 0.4984, 0.0013, 0.0857], ["Si", 0.7493, 0.2517, 0.0919], ["Si", 0.4971, 0.5018, 0.0862], ["Si", 0.7495, 0.751, 0.0861], ["Si", 0.1283, 0.3843, 0.0369], ["Si", 0.3692, 0.1263, 0.0401], ["Si", 0.119, 0.8735, 0.0434], ["Si", 0.3746, 0.6302, 0.0403], ["Si", 0.6291, 0.3705, 0.0474], ["Si", 0.8779, 0.1392, 0.048], ["Si", 0.6257, 0.8747, 0.0402], ["Si", 0.875, 0.6271, 0.0419], ["Si", 0.977, 0.2722, 0.9983], ["Si", 0.2628, 0.9724, 0.9996], ["Si", 0.0074, 0.7421, 0.9964], ["Si", 0.2262, 0.5446, 0.9929], ["Si", 0.5195, 0.2377, 0.0016], ["Si", 0.7333, 0.0374, 0.007], ["Si", 0.4792, 0.7723, 0.9949], ["Si", 0.769, 0.4757, 0.003], ["O", 0.8762, 0.3796, 0.9851], ["Al", 0.4828, 0.4662, 0.5834], ["O", 0.6116, 0.3897, 0.6028], ["O", 0.9036, 0.9676, 0.7005], ["Al", 0.1452, 0.642, 0.7121], ["Al", 0.8414, 0.8989, 0.9229], ["O", 0.729, 0.2062, 0.4846], ["O", 0.4408, 0.2406, 0.8376], ["O", 0.1176, 0.6462, 0.9809], ["Al", 0.7453, 0.9802, 0.6844], ["O", 0.8441, 0.5034, 0.6495], ["Al", 0.8036, 0.6607, 0.8526], ["O", 0.8631, 0.3073, 0.6002], ["O", 0.0498, 0.4209, 0.8094], ["O", 0.0059, 0.5085, 0.5793], ["Al", 0.7968, 0.8278, 0.5222], ["N", 0.7039, 0.287, 0.914], ["Al", 0.5435, 0.5799, 0.8399], ["Al", 0.9837, 0.85, 0.5777], ["Al", 0.8269, 0.6658, 0.6511], ["O", 0.4168, 0.0379, 0.6109], ["Al", 0.7623, 0.4385, 0.6001], ["N", 0.5943, 0.2651, 0.7602], ["O", 0.3758, 0.8796, 0.9874], ["Al", 0.5204, 0.7663, 0.5778], ["O", 0.3579, 0.4159, 0.7794], ["Al", 0.8727, 0.9443, 0.8366], ["N", 0.1189, 0.8162, 0.7182], ["O", 0.5951, 0.1144, 0.8778], ["O", 0.4717, 0.8732, 0.8641], ["Al", 0.9934, 0.1463, 0.9035], ["Al", 0.6544, 0.0946, 0.7784], ["Al", 0.5843, 0.7364, 0.6696], ["O", 0.5592, 0.4941, 0.4828], ["O", 0.0235, 0.1384, 0.7708], ["O", 0.0441, 0.0338, 0.4831], ["Al", 0.6929, 0.1103, 0.9246], ["Al", 0.4731, 0.0051, 0.6629], ["N", 0.9655, 0.759, 0.6312], ["O", 0.7653, 0.0131, 0.8042], ["O", 0.8805, 0.0364, 0.8862], ["O", 0.0177, 0.5569, 0.7288], ["O", 0.8684, 0.3713, 0.4496], ["O", 0.5149, 0.7315, 0.946], ["Al", 0.6182, 0.2236, 0.7035], ["Al", 0.814, 0.3586, 0.8771], ["O", 0.1943, 0.2019, 0.816], ["O", 0.1455, 0.3346, 0.7324], ["O", 0.7329, 0.301, 0.6759], ["Al", 0.2907, 0.2123, 0.8608], ["O", 0.1335, 0.3347, 0.6263], ["Al", 0.287, 0.4132, 0.7273], ["O", 0.4839, 0.3205, 0.9595], ["O", 0.6857, 0.6891, 0.6295], ["O", 0.6297, 0.5373, 0.7936], ["O", 0.2464, 0.8715, 0.6353], ["O", 0.5308, 0.1626, 0.6608], ["N", 0.1389, 0.6713, 0.8022], ["Al", 0.9913, 0.1021, 0.7162], ["Al", 0.0947, 0.2842, 0.782], ["O", 0.1335, 0.8903, 0.5605], ["Al", 0.2283, 0.7696, 0.5373], ["O", 0.4555, 0.745, 0.6334], ["Al", 0.4833, 0.0313, 0.8527], ["Al", 0.7214, 0.0003, 0.5828], ["O", 0.2556, 0.0886, 0.5494], ["Al", 0.9668, 0.8172, 0.6908], ["O", 0.679, 0.9149, 0.9152], ["O", 0.3783, 0.8759, 0.4534], ["O", 0.0586, 0.5608, 0.8867], ["O", 0.8538, 0.6491, 0.7948], ["Al", 0.3023, 0.6859, 0.6251], ["O", 0.3641, 0.5262, 0.6175], ["O", 0.3712, 0.8284, 0.5591], ["Al", 0.4364, 0.2734, 0.7817], ["O", 0.3647, 0.3898, 0.4497], ["O", 0.3057, 0.3361, 0.6782], ["Al", 0.1222, 0.05, 0.8133], ["Al", 0.1371, 0.2605, 0.6797], ["Al", 0.0708, 0.628, 0.6124], ["O", 0.8226, 0.5128, 0.8692], ["Al", 0.2213, 0.9648, 0.8996], ["O", 0.1977, 0.6657, 0.5794], ["O", 0.8392, 0.7236, 0.7052], ["O", 0.5719, 0.9993, 0.4829], ["O", 0.6061, 0.9053, 0.6705], ["Al", 0.5055, 0.1912, 0.6023], ["O", 0.9669, 0.2922, 0.8768], ["O", 0.8098, 0.0327, 0.9606], ["O", 0.2, 0.9955, 0.9526], ["O", 0.9261, 0.7333, 0.5428], ["O", 0.6834, 0.5214, 0.9632], ["O", 0.6416, 0.691, 0.8636], ["O", 0.2278, 0.3397, 0.8864], ["Al", 0.0184, 0.3423, 0.5847], ["Al", 0.8371, 0.2109, 0.6442], ["N", 0.2597, 0.9333, 0.795], ["O", 0.0462, 0.2352, 0.5476], ["N", 0.5111, 0.45, 0.8814], ["O", 0.8627, 0.8776, 0.4638], ["Al", 0.6474, 0.5832, 0.5157], ["O", 0.1744, 0.6178, 0.657], ["O", 0.6494, 0.862, 0.5654], ["O", 0.1396, 0.0834, 0.6887], ["Al", 0.2927, 0.3803, 0.6242], ["O", 0.938, 0.8098, 0.956], ["Al", 0.0019, 0.5709, 0.7855], ["O", 0.777, 0.0599, 0.6346], ["Al", 0.1589, 0.6609, 0.8639], ["O", 0.8614, 0.9493, 0.559], ["Al", 0.3699, 0.0222, 0.7605], ["O", 0.2257, 0.2352, 0.4882], ["O", 0.6111, 0.6703, 0.7189], ["O", 0.5336, 0.6102, 0.558], ["O", 0.2934, 0.514, 0.9476], ["O", 0.7745, 0.519, 0.5492], ["O", 0.2208, 0.7229, 0.4854], ["N", 0.3887, 0.3086, 0.5824], ["O", 0.4191, 0.6797, 0.8118], ["O", 0.3393, 0.0649, 0.8782], ["O", 0.6255, 0.1242, 0.5674], ["O", 0.0183, 0.1977, 0.9552], ["Al", 0.2975, 0.575, 0.7953], ["Al", 0.1213, 0.1312, 0.5167], ["Al", 0.339, 0.2244, 0.5321], ["Al", 0.5789, 0.7999, 0.9009], ["O", 0.2811, 0.5513, 0.8547], ["O", 0.4712, 0.2215, 0.5049], ["Al", 0.9238, 0.5736, 0.5327], ["O", 0.7192, 0.312, 0.8303], ["O", 0.6873, 0.0812, 0.7221], ["O", 0.7909, 0.4566, 0.7425], ["Al", 0.6889, 0.3909, 0.7822], ["Al", 0.7361, 0.6221, 0.7507], ["Al", 0.861, 0.3987, 0.6953], ["Al", 0.5869, 0.2814, 0.8671], ["Al", 0.2876, 0.9591, 0.5847], ["O", 0.2294, 0.8106, 0.8753], ["O", 0.2768, 0.5755, 0.7347], ["Al", 0.6004, 0.4136, 0.9344], ["O", 0.0004, 0.5321, 0.4872], ["O", 0.015, 0.9224, 0.807], ["O", 0.3707, 0.9623, 0.7056], ["Al", 0.3486, 0.8177, 0.8324], ["N", 0.7175, 0.7131, 0.4897], ["O", 0.508, 0.0264, 0.794], ["O", 0.618, 0.1247, 0.9817], ["Al", 0.6017, 0.1403, 0.5074], ["Al", 0.2155, 0.9327, 0.6861], ["O", 0.1095, 0.0613, 0.8732], ["Al", 0.3428, 0.4618, 0.8982], ["O", 0.3526, 0.1758, 0.7498], ["Al", 0.0792, 0.4123, 0.8694], ["Al", 0.1257, 0.828, 0.7796], ["N", 0.9576, 0.2468, 0.6857], ["O", 0.8615, 0.8077, 0.8688]]}, "definitions": "The barrier for holes is the channel's valence edge less the insulator's, and that for electrons is the insulator's conduction edge less the channel's. By our own rule, the glass's valence edge passes over one filled level for every 20 anions, which in oxides usually puts it 0.2 to 0.7 eV under the highest, and with nitrogen can put it further. Its conduction edge passes over up to as many empty levels that are spread over fewer than ten atoms.", "run_times": ["r²SCAN and HSE06 on the channel's crystal in our DFT code (8 atoms): 26 s on 16 vCPUs (Intel Xeon).", "melt, quench and vibrations of the glass with PET-MAD, 6 runs (124 atoms): 1,336 to 3,092 s each on 4 vCPUs (AMD EPYC, Intel Xeon).", "r²SCAN relaxation of the glass in our DFT code, 6 runs (124 atoms): 96 to 401 s each on 16 vCPUs (AMD EPYC, Intel Xeon).", "levels of the glass in our DFT code, once with HSE06 and twice with dielectric-dependent PBE0, 6 runs (124 atoms): 102 to 258 s each on 16 vCPUs (AMD EPYC, Intel Xeon).", "melt and quench of the insulator on the channel with PET-MAD, 10 runs (244 atoms): 750 to 1,650 s each on 16 vCPUs (AMD EPYC, Intel Xeon).", "r²SCAN relaxation of the stack in our DFT code, 10 runs (244 atoms): 73 to 228 s each on 16 vCPUs (AMD EPYC, Intel Xeon)."]}